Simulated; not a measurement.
{"formula": "RbTlPtF6", "space_group": "P312", "property": "orbital make-up of the electronic states", "method": {"name": "r²SCAN, with Löwdin's projections of the states", "program": "our DFT code", "known_error": "In our tests on 61 crystals, our DFT code and VASP agreed within 0.05 eV on a centre and 1 point on a share nine times in ten, but another choice of orbitals often changes a share by 10 to 60% of itself, and typically moves a centre by 0.1 eV, or by 0.3 for an early metal's d and 0.7 for a metal's p."}, "notes": ["Our DFT code projects the states on free atoms' orbitals, made orthogonal by Löwdin's method, and our own script averages over energy, so counts and shares are approximate.", "A shell's centre is the mean energy of the middle 80% of its filled states, over all its element's atoms, and its marks are the means around their 10% and 90% points. Its count includes its share of the bonds, so a formally empty shell has one too.", "What a shell has below the lowest energy that is counted, as in the 2s bands of N, O and F, is left out, so its count can be short.", "Energies are from the valence-band top, and states are counted down to −12 eV, or −17 for Rb 4p and Tl 6s. A shell may have gaps between its marks, so its centre is a mean and needn't be a level. Weight in a distant band can pull a mark far out, and the centre too.", "The shares of the highest filled and the lowest empty state are means over any states that are degenerate with them. Those within 0.3 eV can differ, since a flatter band nearby can outweigh that state.", "The rest of the states lies in shells that aren't named, such as most elements' outer s, or in no orbital, as between the atoms. Most metals' empty p shells aren't projected on, so their neighbours' counts and shares take in part of that weight.", "These states are calculated without spin–orbit coupling, which would split Pt 5d, Rb 4p and Tl 6p.", "The remaining notes are on the crystal's structure and ground state.", "In our tests on compounds of Rh, Ir, Pd, Pt or Au with oxygen or a halogen, the gap in r²SCAN was typically 30 to 50% narrower than HSE06's, which may itself be too wide.", "With spin–orbit coupling a gap in r²SCAN is usually too narrow, so it needn't be nearer the real one than the gap without."], "values": {"filled_shells": {"Rb 4p": {"electrons_per_atom": 6.0, "centre_eV": -8.89, "lower_mark_eV": -8.9, "upper_mark_eV": -8.7}, "Tl 6s": {"electrons_per_atom": 1.9, "centre_eV": -2.36, "lower_mark_eV": -5.3, "upper_mark_eV": -0.1}, "Tl 6p": {"electrons_per_atom": 0.3, "centre_eV": -3.59, "lower_mark_eV": -6.4, "upper_mark_eV": -0.8}, "Pt 5d": {"electrons_per_atom": 7.4, "centre_eV": -3.43, "lower_mark_eV": -6.5, "upper_mark_eV": -0.3}, "F 2p": {"electrons_per_atom": 5.6, "centre_eV": -3.65, "lower_mark_eV": -6.0, "upper_mark_eV": -1.7}}, "shares_within_0.3_eV_of_the_valence_band_top_percent": {"F 2p": 46, "Pt 5d": 34, "Tl 6s": 17, "the rest": 2}, "shares_within_0.3_eV_of_the_conduction_band_bottom_percent": {"Pt 5d": 54, "F 2p": 37, "Tl 6p": 3, "the rest": 6}, "shares_of_the_highest_filled_state_percent": {"F 2p": 47, "Pt 5d": 33, "Tl 6s": 18, "the rest": 1}, "shares_of_the_lowest_empty_state_percent": {"Pt 5d": 51, "F 2p": 31, "Tl 6p": 10, "the rest": 8}}, "structure": {"cell": {"a": 6.442, "c": 5.208}, "sites": [["Rb", "1a", 0, 0, 0], ["Tl", "1d", "1/3", "2/3", 0.5], ["Pt", "1f", "2/3", "1/3", 0.5], ["F", "6l", 0.4154, 0.0865, 0.7125]], "relaxed_in": "r²SCAN", "starting_structure": "a calculated one from the Alexandria database"}, "ground_state": {"method": "r²SCAN", "program": "our DFT code", "energy_above_hull_meV_per_atom": 71, "magnetic_order": "none"}, "notes_on_the_results": {"notes": ["The highest energy at which Rb 4p holds most of the states is −8.82 eV, and the next band begins 2.25 eV above that."]}, "run_times": {"this_property": ["Our DFT code, r²SCAN single point with density of states (9 atoms, 5×5×5 k-mesh, 1,100-point k-mesh for the density of states): 14 s on 16 vCPUs (AMD EPYC)."]}}